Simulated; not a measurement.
{"formula": "Fe2Ge", "space_group": "P-3m1", "property": "magnetocrystalline anisotropy and orbital moments", "method": {"name": "r²SCAN with spin–orbit coupling, in the projected form, by second variation, summed by tetrahedra", "program": "dft", "known_error": "On 20 ferromagnetic metals in our tests, given their measured structures and orders, it had the measured easy direction for 16 and the anisotropy constant within a factor of two for 10, but another order can reverse its sign. r²SCAN has no unique form for spins that can tilt. On 60 random magnets with small cells, in the DFT code but with smearing, older PAW data and coarser k-meshes, the spin–orbit part in its multicollinear form, which we trust less, differed from the projected form's by a median of 21%, and had the other sign for 6. In the projected form, second variation came within 10% of self-consistent runs for 56 of the 58 of those that had both."}, "notes": ["Spin–orbit coupling is added to the collinear state by second variation. In r²SCAN the spin moments within atomic spheres are Fe1 2.86, Fe2 2.51, Fe3 2.22, Ge −0.10 μB.", "The anisotropy is for 0 K, and includes the dipolar energy. We haven't tested the orbital moments against measurements.", "An element's sites are numbered as they come in the structure.", "The remaining notes are on the crystal's structure and ground state.", "r²SCAN puts the magnetic metals Cr, Fe and Co too low in energy beside many of their compounds, so one that has been made can seem unstable, most of all where that element is among its competing phases.", "r²SCAN can give a metal moments that are too large, or that the real one lacks, and can choose the wrong order."], "caution": "The crystal's structure or ground state is in some doubt; see the notes after the results.", "values": {"anisotropy_constant_MJ_per_m3": -0.23, "anisotropy_energy_meV_per_magnetic_atom": -0.027, "easy_plane_at_right_angles_to": "c", "direction_is_clear_of_the_k_point_error": true, "field_that_turns_it_out_of_the_plane_T": 0.4, "spin_magnetisation_T": 1.46, "orbital_moments_μB": {"spins along c": {"Fe1": 0.047, "Fe2": 0.05, "Fe3": 0.054}, "spins along a": {"Fe1": 0.046, "Fe2": 0.062, "Fe3": 0.06}}}, "structure": {"cell": {"a": 4.109, "c": 5.051}, "sites": [["Fe", "1a", 0, 0, 0], ["Fe", "1b", 0, 0, 0.5], ["Fe", "2d", "1/3", "2/3", 0.2033], ["Ge", "2d", "1/3", "2/3", 0.7131]], "relaxed_in": "r²SCAN", "starting_structure": "a calculated one from the Alexandria database"}, "ground_state": {"method": "r²SCAN", "program": "dft", "energy_above_hull_meV_per_atom": 107, "magnetic_order": "ferromagnetic"}, "notes_on_the_results": {"notes": ["The spins lie in the plane at right angles to c. Along c they cost 0.0268 meV per magnetic atom more, so K = −0.232 MJ/m³, to within about 0.048 from the k-points and how they are summed.", "In meV per magnetic atom, the energy along a less that along c is made of −0.0293 from spin–orbit coupling in second variation with smearing, −0.0035 from removing the smearing and +0.0061 from the dipolar fields between the atoms (without a sample's shape). Half the change in each element's spin–orbit energy is Fe −0.0238, Ge −0.0044. That splits what two elements cause together equally between them, and would add up to the first part if second order were exact.", "Orbital moments are means over a site's atoms, projected on orthogonalised (Löwdin) atomic orbitals, in second variation, and positive where parallel to the atom's spin.", "As a magnet it has no easy axis, and so no magnetic hardness.", "The dipolar part is summed over the spin density of the run without spin–orbit coupling. It leaves out each atom's field on itself, taking an atom to be all the points that lie nearest to it. With touching spheres as the atoms, it would be +0.0063 meV per magnetic atom, in place of +0.0061.", "In its projected form, r²SCAN sees the spin density only along the direction that is being tested, so a tilt of the spins away from that direction has no exchange field.", "The finest k-mesh has 3,888 points. The directions' energies are summed on it by tetrahedra, which have no smearing but converge more slowly with the k-mesh. The density, the spin and orbital moments and the elements' shares have a Gaussian smearing of 0.1 eV. The PAW data and the cutoff, of 561 eV, are the defaults of the DFT code.", "The remaining notes are on the crystal's structure and ground state.", "Another structure of this formula, one built by analogy with a form of Ni₂Ge, in space group Pnma, lies 25 meV per atom below the crystal."]}, "run_times": {"this_property": ["r²SCAN single point (6 atoms, 486 k-points, spin-polarised): 12 s on 4 vCPUs (Intel Xeon).", "NumPy and SciPy, dipolar sum over the spin density: 3 s on 4 vCPUs (Intel Xeon).", "r²SCAN single point with force-theorem magnetic anisotropy, continued from the converged state (6 atoms, 486 k-points, 3,888-point k-mesh for the non-self-consistent bands, spin-polarised): 93 s on 4 vCPUs (Intel Xeon).", "Together these used 7.2 vCPU-minutes."]}}